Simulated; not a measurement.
{"formula": "ScNi2Ga3", "space_group": "P6/mmm", "property": "orbital make-up of the electronic states", "method": {"name": "r²SCAN, with Löwdin's projections of the states", "program": "our DFT code", "known_error": "In our tests on 61 crystals, our DFT code and VASP agreed within 0.05 eV on a centre and 1 point on a share nine times in ten, but another choice of orbitals often changes a share by 10 to 60% of itself, and typically moves a centre by 0.1 eV, or by 0.3 for an early metal's d and 0.7 for a metal's p."}, "notes": ["Our DFT code projects the states on free atoms' orbitals, made orthogonal by Löwdin's method, and our own script averages over energy, so counts and shares are approximate.", "A shell's centre is the mean energy of the middle 80% of its filled states, over all its element's atoms, and its marks are the means around their 10% and 90% points. Its count includes its share of the bonds, so a formally empty shell has one too.", "Energies are from the Fermi level, and states are counted down to −12 eV, or −17 for Sc 3d, Ga 4s and Ga 4p. A shell may have gaps between its marks, so its centre is a mean and needn't be a level. Weight in a distant band can pull a mark far out, and the centre too.", "Densities of states are of both spins, and are converged to about 5%, except beside narrow peaks and in dips. Those at the Fermi level are averaged over about 0.1 eV, so beside a steep edge they take in its tail.", "The rest of the states lies in shells that aren't named, such as most elements' outer s, or in no orbital, as between the atoms. Most metals' empty p shells aren't projected on, so their neighbours' counts and shares take in part of that weight.", "The d shell of Sc is wide enough to take in part of the neighbours' states, so its weight in the filled states and at the Fermi level can be too high."], "structure": {"cell": {"a": 5.06, "c": 3.932}, "sites": [["Sc", "1a", 0, 0, 0], ["Ni", "2c", "1/3", "2/3", 0], ["Ga", "3g", 0.5, 0, 0.5]], "relaxed_in": "r²SCAN", "starting_structure": "a calculated one from the Alexandria database"}, "values": {"filled_shells": {"Sc 3d": {"electrons_per_atom": 1.8, "centre_eV": -1.89, "lower_mark_eV": -5.5, "upper_mark_eV": -0.3}, "Ni 3d": {"electrons_per_atom": 8.9, "centre_eV": -2.07, "lower_mark_eV": -3.3, "upper_mark_eV": -0.9}, "Ga 4s": {"electrons_per_atom": 1.0, "centre_eV": -7.49, "lower_mark_eV": -10.8, "upper_mark_eV": -3.2}, "Ga 4p": {"electrons_per_atom": 2.5, "centre_eV": -4.05, "lower_mark_eV": -8.9, "upper_mark_eV": -0.8}}, "states_at_the_fermi_level_per_eV_per_atom": 0.41, "mean_states_per_eV_per_atom_in_ranges_from_the_fermi_level": {"−1.5 to 0 eV": 0.8, "−0.3 to 0 eV": 0.49, "0 to 0.3 eV": 0.38, "0 to 1.5 eV": 0.31}, "shares_at_the_fermi_level_percent": {"Ni 3d": 40, "Ga 4p": 30, "Sc 3d": 24, "Ga 4s": 2, "the rest": 4}, "states_at_the_fermi_level_per_eV_per_atom_of_its_element": {"Sc 3d": 0.58, "Ni 3d": 0.49, "Ga 4s": 0.018, "Ga 4p": 0.24}}, "ground_state": {"method": "r²SCAN", "program": "our DFT code", "energy_above_hull_meV_per_atom": 67, "magnetic_order": "none"}, "notes_on_the_results": {"notes": ["Within 1.5 eV of the Fermi level the density of states, per eV and atom and averaged over about 0.1 eV, is highest (1.44) at −1.20 eV. Within 1.5 eV of the Fermi level it is lowest (0.26) at +0.75 eV."]}, "run_times": {"this_property": ["Our DFT code, r²SCAN single point with density of states (6 atoms, 576 k-points, 3,825-point k-mesh for the density of states): 37 s on 4 vCPUs (Intel Xeon)."]}}